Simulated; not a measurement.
{"formula": "KGaTe2", "space_group": "C2/c", "property": "effective masses", "method": {"name": "r²SCAN+rVV10 without spin–orbit coupling or phonons, as the bare bands' conductivity masses, averaged over each edge's carriers at 300 K", "program": "The DFT code and BoltzTraP2 26.3.1", "known_error": "In our tests against HSE06 with spin–orbit coupling, r²SCAN's mean masses were 8% off for the electrons of 12 semiconductors and 13% off for the holes of nine, which were mostly too light."}, "notes": ["A carrier's mass is the harmonic mean over directions.", "The distance to the next band is the least at one k-point, among the states within 0.1 eV of the edge.", "Spin–orbit coupling on its heavy atoms can change the masses markedly.", "Values are capped at 50 mₑ. A heavier mass is only rough, and the interpolation's noise can make it far too light.", "The remaining notes are on the crystal's structure and ground state.", "A real form can lie above another if it is made at high pressure or temperature. DFT can also misrank two forms, as r²SCAN puts rutile above anatase, and hcp Co above bcc.", "The gap in r²SCAN+rVV10 is typically 20 to 30% too narrow, by our tests.", "With spin–orbit coupling a gap in r²SCAN+rVV10 is usually too narrow, so it needn't be nearer the real one than the gap without."], "caution": "The crystal's structure or ground state is in some doubt; see the notes after the results.", "structure": {"cell": {"a": 11.776, "b": 11.778, "c": 16.409, "beta": 99.72}, "sites": [["K", "8f", 0.0287, 0.1805, 0.3914], ["K", "8f", 0.2215, 0.4301, 0.1182], ["Ga", "8f", 0.1015, 0.1911, 0.66], ["Ga", "8f", 0.1459, 0.4392, 0.8365], ["Te", "4e", 0, 0.4221, 0.25], ["Te", "4e", 0, 0.9457, 0.25], ["Te", "8f", 0.0492, 0.3142, 0.9377], ["Te", "8f", 0.2038, 0.0617, 0.5634], ["Te", "8f", 0.2391, 0.1836, 0.2539]], "relaxed_in": "r²SCAN+rVV10", "starting_structure": "a calculated one from the Materials Project"}, "values": {"electron_mass_mₑ": 0.43, "electron_masses_by_direction_mₑ": {"at 8° from a": 0.31, "along b": 0.32, "at 8° from the normal to the ab plane": 1.6}, "electron_density_of_states_mass_mₑ": 0.53, "effective_density_of_conduction_states_at_300_K_per_cm3": 9.6e+18, "conduction_bottom_at": "Γ", "distance_to_the_next_conduction_band_eV": 0.0, "hole_mass_mₑ": 1.4, "hole_masses_by_direction_mₑ": {"along a": 0.95, "along b": 0.95, "normal to the ab plane": "over 50"}, "hole_density_of_states_mass_mₑ": 2.6, "effective_density_of_valence_states_at_300_K_per_cm3": 1e+20, "valence_top_at": "Γ", "distance_to_the_next_valence_band_eV": 0.0}, "ground_state": {"method": "r²SCAN+rVV10", "program": "dft", "energy_above_hull_meV_per_atom": 15, "magnetic_order": "none"}, "notes_on_the_results": {"notes": ["Holes, whose edge lies at Γ: 0.95 mₑ along a, 0.95 along b and 66 normal to the ab plane, with a harmonic mean of 1.42. Their density-of-states mass, with all bands and valleys, is 2.56 mₑ. At the edge's own wavevector, the next band lies 0.01 eV lower. Among the states within 0.1 eV of the edge, that vertical distance falls to zero.", "The remaining notes are on the crystal's structure and ground state.", "The crystal lies 15 meV per atom above another structure of this formula, one built by analogy with a form of KAlTe₂, in space group I4/mcm.", "The ground state's band edges weren't searched for again with spin–orbit coupling, so its gap with that may be too wide."]}, "run_times": {"this_property": ["r²SCAN+rVV10 single point with band energies, 6 runs (32 atoms, 12 k-points): from 20 s (bands at 17 k-points) to 3.2 min (bands at 320 k-points) on 16 vCPUs (AMD EPYC), summing to 13 min.", "BoltzTraP2, band interpolation and Boltzmann transport (32 atoms, 12 bands, 623 irreducible k-points): 8 s on 4 vCPUs (AMD EPYC).", "Together these used 3.6 vCPU-hours."]}}